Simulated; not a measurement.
{"formula": "K3NaRe2O9", "space_group": "P6_3/mmc", "property": "spin–orbit splittings at the band edges", "method": {"name": "r²SCAN with spin–orbit coupling", "program": "dft", "known_error": "In our tests on 11 semiconductors with no atom heavier than tellurium, r²SCAN's split-off energies were typically 5% under the measured ones (in Carrier and Wei, arXiv:cond-mat/0403409), while its gaps are usually too narrow, and its spin splittings have had only one test against measurement (Sakano et al., arXiv:1205.3005)."}, "notes": ["The bands, and so the gap, were made self-consistent with spin–orbit coupling, with no atom moved.", "The crystal has an inversion, which with time reversal keeps every level twofold, so no band's spins are split.", "The remaining notes are on the crystal's structure and ground state.", "The gap in r²SCAN is typically 20 to 30% too narrow, by our tests."], "values": {"r²SCAN_gap_without_the_coupling_eV": 2.31, "r²SCAN_gap_with_the_coupling_eV": 2.23, "valence_top_at": "Γ", "conduction_bottom_at": "Γ", "valence_spin_splitting_meV": 0, "valence_spin_splitting_coefficient_α_eV_Å": 0, "conduction_spin_splitting_meV": 0, "conduction_spin_splitting_coefficient_α_eV_Å": 0}, "structure": {"cell": {"a": 5.997, "c": 14.309}, "sites": [["K", "2b", 0, 0, 0.25], ["K", "4f", "1/3", "2/3", 0.1155], ["Na", "2a", 0, 0, 0], ["Re", "4f", "1/3", "2/3", 0.6488], ["O", "6h", 0.5298, 0.0596, 0.25], ["O", "12k", 0.1819, 0.3638, 0.5935]], "relaxed_in": "r²SCAN", "starting_structure": "a calculated one from the Materials Project"}, "ground_state": {"method": "r²SCAN", "program": "dft", "energy_above_hull_meV_per_atom": 0, "magnetic_order": "none"}, "notes_on_the_results": {"notes": ["Without the coupling, neither edge is a threefold level that lies clear of the other bands, so no split-off energy is given."]}, "run_times": {"this_property": ["r²SCAN+SOC single point with band energies (30 atoms, 32 k-points, with a search for the band edges over many further k-points): 16 s on 16 vCPUs (AMD EPYC)."]}}